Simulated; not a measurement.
{"formula": "LaMg5", "space_group": "Cmmm", "property": "Bader charges", "method": {"name": "r²SCAN, with Bader's analysis of the density", "program": "our DFT code", "known_error": "In our tests on over 100 crystals, our DFT code's and VASP's mean charges of an element differed by 0.01 e in the median, and by about 0.3 e at most, in perchlorates, where our DFT code's match a calculation with all the electrons."}, "notes": ["Sites are numbered by element in the order of the structure's list, and are given only where an element's atoms differ by 0.05 e or more.", "A Bader charge is not an oxidation state: in a salt it's usually smaller, and in an alloy it also counts how the atoms share the space.", "Our own script averages the atoms' charges, and gives any maximum of the density on a bond between two like atoms of a non-metal or metalloid to those atoms.", "Electrons between the atoms, as in an electride, count as an atom's unless the density has a maximum there."], "values": {"mean_charges_e": {"La": 0.58, "Mg": -0.12}, "charges_of_unlike_sites_e": {"Mg1": 0.3, "Mg2": -0.14, "Mg3": -0.3}, "mean_basin_volumes_Å3": {"La": 31.8, "Mg": 24.6}}, "structure": {"cell": {"a": 5.102, "b": 12.003, "c": 5.065}, "sites": [["La", "2a", 0, 0, 0], ["Mg", "2c", 0.5, 0, 0.5], ["Mg", "4i", 0, 0.3196, 0], ["Mg", "4j", 0, 0.1771, 0.5]], "relaxed_in": "r²SCAN", "starting_structure": "a calculated one from the Alexandria database"}, "ground_state": {"method": "r²SCAN", "program": "our DFT code", "energy_above_hull_meV_per_atom": 81, "magnetic_order": "none"}, "notes_on_the_results": {"notes": ["The remaining notes are on the crystal's structure and ground state.", "Another structure of this formula, one built by analogy in space group P6/mmm, lies 45 meV per atom below the crystal."]}, "run_times": {"this_property": ["Our DFT code, r²SCAN single point with Bader charges (6 atoms, 560 k-points): 22 s on 4 vCPUs (Intel Xeon)."]}}